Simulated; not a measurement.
{"formula": "Fe2RhPt4Cu", "space_group": "P4mm", "property": "band gap", "method": {"name": "HSE06, without phonons or spin–orbit coupling", "program": "dft", "known_error": "In our tests HSE06 closed several narrow gaps, of up to 0.3 eV, and an optical one of 0.75 eV. A zero can also be false where the real crystal has a lower symmetry."}, "notes": ["The remaining notes are on the crystal's structure and ground state.", "r²SCAN puts the magnetic metals Cr, Fe and Co too low in energy beside many of their compounds, so one that has been made can seem unstable, most of all where that element is among its competing phases.", "The magnetic orders were compared without spin–orbit coupling, which is strong on Rh, and can change which is lowest.", "r²SCAN can give a metal moments that are too large, or that the real one lacks, and can choose the wrong order."], "values": {"band_gap_eV": 0.0}, "structure": {"cell": {"a": 2.734, "c": 14.985}, "sites": [["Fe", "1a", 0, 0, 0], ["Fe", "1a", 0, 0, 0.249], ["Rh", "1a", 0, 0, 0.5067], ["Pt", "1b", 0.5, 0.5, 0.1246], ["Pt", "1b", 0.5, 0.5, 0.3722], ["Pt", "1b", 0.5, 0.5, 0.6357], ["Pt", "1b", 0.5, 0.5, 0.8788], ["Cu", "1a", 0, 0, 0.7563]], "relaxed_in": "r²SCAN", "starting_structure": "a calculated one, made by putting other elements into a structure from the Materials Project or the Crystallography Open Database and relaxing it with the learned potential PET-OMat"}, "ground_state": {"method": "r²SCAN", "program": "dft", "energy_above_hull_meV_per_atom": 67, "band_gap_eV": 0.0, "band_gap_with_spin_orbit_eV": 0.0, "magnetic_order": "ferromagnetic"}, "notes_on_the_results": {"notes": ["Neither spin has a gap at the Fermi level in HSE06."]}, "run_times": {"this_property": ["HSE06 single point with band energies (8 atoms, 162 k-points, bands at 11 k-points, spin-polarised): 78 s on 16 vCPUs (AMD EPYC).", "HSE06 single point (8 atoms, 162 k-points, spin-polarised): 77 s on 16 vCPUs (AMD EPYC).", "Together these used 41 vCPU-minutes."]}}